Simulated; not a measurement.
{"formula": "SrY2Mg3", "space_group": "P4/mmm", "property": "electric field gradients and quadrupole couplings", "method": {"name": "r²SCAN", "program": "dft", "known_error": "In our tests on 74 crystals, 83 quadrupole couplings of various elements lay typically 10% from the measured ones, and within 25% four times in five, though small ones can be far off."}, "notes": ["The gradients are for atoms at rest. Vzz is the tensor's principal value of largest size. A coupling is the size of eQVzz/h, for the isotope's tabulated quadrupole moment Q (Stone, IAEA, INDC(NDS)-0833, 2021). A site's number counts its element's sites in the structure's order."], "caution": "Some of these results are doubtful; see the notes after them.", "values": {"sites": {"Sr": {"Vzz_1e21_V_per_m2": -4.2, "asymmetry": 0.0, "isotope": "87Sr", "quadrupole_coupling_size_MHz": 31.0, "highest_NQR_line_MHz": 5.16}, "Y": {"Vzz_1e21_V_per_m2": 2.93, "asymmetry": 0.0}, "Mg1": {"Vzz_1e21_V_per_m2": 0.07, "asymmetry": 0.0, "Vzz_axis": "along c (towards a neighbouring Mg)", "isotope": "25Mg", "quadrupole_coupling_size_MHz": 0.352, "highest_NQR_line_MHz": 0.106}, "Mg2": {"Vzz_1e21_V_per_m2": -0.07, "asymmetry": 0.0, "Vzz_axis": "along c (towards a neighbouring Mg)", "isotope": "25Mg", "quadrupole_coupling_size_MHz": 0.344, "highest_NQR_line_MHz": 0.103}}}, "structure": {"cell": {"a": 3.918, "c": 11.916}, "sites": [["Sr", "1a", 0, 0, 0], ["Y", "2g", 0, 0, 0.3464], ["Mg", "1d", 0.5, 0.5, 0.5], ["Mg", "2h", 0.5, 0.5, 0.1953]], "relaxed_in": "r²SCAN", "starting_structure": "a calculated one from the Alexandria database"}, "ground_state": {"method": "r²SCAN", "program": "dft", "energy_above_hull_meV_per_atom": 25, "magnetic_order": "none"}, "notes_on_the_results": {"notes": ["At Mg2, a coarser mesh of k-points changes the gradient by 8%.", "At Sr and Y, a coarser mesh of k-points may change the gradient by up to a quarter, or by 0.04 × 10²¹ V/m² where it is small."]}, "run_times": {"this_property": ["r²SCAN single point with electric field gradients (6 atoms, 2,250 k-points): 7 s on 16 vCPUs (AMD EPYC).", "r²SCAN single point with electric field gradients (6 atoms, 1,014 k-points): 12 s on 4 vCPUs (AMD EPYC).", "Together these used 2.7 vCPU-minutes."]}}